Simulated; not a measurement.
{"formula": "Tl2CrCl5", "space_group": "P4/mmm", "property": "effective masses", "method": {"name": "r²SCAN+U+rVV10 without spin–orbit coupling or phonons, as the bare bands' conductivity masses, averaged over each edge's carriers at 300 K", "program": "The DFT code and BoltzTraP2 26.3.1", "known_error": "We have no test on magnets, whose masses depend strongly on the functional and the U."}, "notes": ["A carrier's mass is the harmonic mean over directions.", "The distance to the next band is the least at one k-point, among the states within 0.1 eV of the edge.", "The moments are held in their order, which a real crystal may have lost at 300 K. Another order, even of nearly the same energy, can halve or double a heavy mass.", "Values are capped at 50 mₑ. A heavier mass is only rough, and the interpolation's noise can make it far too light.", "These masses can depend strongly on the U, and with the same U two codes differed by a quarter in one of our tests. Real carriers in such a crystal may hop as small polarons, which are left out.", "The remaining notes are on the crystal's structure and ground state.", "In our tests on five chlorides and bromides, the gap in r²SCAN with a U was up to 1.5 eV too narrow.", "r²SCAN+U+rVV10 can choose the wrong magnetic order, or give one to a crystal that really has none."], "structure": {"cell": {"a": 6.885, "c": 4.688}, "sites": [["Tl", "2e", 0, 0.5, 0.5], ["Cr", "1a", 0, 0, 0], ["Cl", "1b", 0, 0, 0.5], ["Cl", "4j", 0.2405, 0.2405, 0]], "relaxed_in": "r²SCAN+U+rVV10 (U = 1 eV on Cr)", "starting_structure": "a calculated one, made by putting other elements into a structure from the Materials Project or the Crystallography Open Database and relaxing it with the learned potential PET-OMat"}, "values": {"electron_mass_mₑ": 0.92, "electron_masses_by_direction_mₑ": {"in the ab plane": "over 50", "along c": 0.31}, "electron_density_of_states_mass_mₑ": 4.7, "effective_density_of_conduction_states_at_300_K_per_cm3": 2.5e+20, "distance_to_the_next_conduction_band_of_its_spin_eV": 0.91, "hole_mass_mₑ": 1.4, "hole_masses_by_direction_mₑ": {"in the ab plane": 2.4, "along c": 0.72}, "hole_density_of_states_mass_mₑ": 2.1, "effective_density_of_valence_states_at_300_K_per_cm3": 7.6e+19, "distance_to_the_next_valence_band_of_its_spin_eV": 0.07}, "ground_state": {"method": "r²SCAN+U+rVV10", "program": "dft", "energy_above_hull_meV_per_atom": 53, "magnetic_order": "antiferromagnetic"}, "notes_on_the_results": {"notes": ["Electrons: 100 mₑ in the ab plane and 0.31 along c, with a harmonic mean of 0.92. Their density-of-states mass, with all bands and valleys, is 4.69 mₑ. At the edge's own wavevector, the next band of its spin lies 1.10 eV higher. Among the states within 0.1 eV of the edge, that vertical distance falls to about 0.91 eV.", "The magnetic cell is twice as large as the crystal's primitive cell. That folds the bands, so the next band can be the same one, brought from another wavevector."]}, "run_times": {"this_property": ["r²SCAN+U+rVV10 single point with band energies, 5 runs (16 atoms, 96 k-points, spin-polarised): from 13 s (bands at 18 k-points) to 85 s (bands at 320 k-points) on 16 vCPUs (Intel Xeon), summing to 4.7 min.", "BoltzTraP2, band interpolation and Boltzmann transport (16 atoms, 10 bands, 337 irreducible k-points): 6 s on 4 vCPUs (AMD EPYC).", "Together these used 75 vCPU-minutes."]}}